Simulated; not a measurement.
{"formula": "Cu4In3AlSe8", "space_group": "P1", "property": "surface energy and band edges", "of": {"face": "(0 1 -5)", "terminations": ["half a plane of Se, with Cu4In3AlSe6 at 0.16 Å beneath it as cut", "half a plane of Se, with Cu4In3AlSe6 at 1.87 Å beneath it as cut"]}, "method": {"name": "r²SCAN on a slab", "program": "dft"}, "notes": ["The cut leaves half of one plane on each side, and a face that ends in a whole plane can have very different values.", "The cut breaks 5.3 Cu–Se (2.41 to 2.43 Å), 3.7 In–Se (2.61 to 2.62 Å) and 0.5 Al–Se (2.42 Å) bonds per nm², for the two new faces together.", "The slab's two sides differ, so its energy and stress are their means, and any pair of numbers is in the order of the terminations.", "The slab is bare and stoichiometric. A learned potential (PET-OMat) chose its cut.", "The remaining notes are on the crystal's structure and ground state.", "r²SCAN puts Cu's and Ag's filled d levels too high, so such a compound's gap is typically 0.6 to 1.1 eV too narrow, and can close."], "caution": "Some of these results are doubtful; see the notes after them.", "structure": {"cell": {"a": 5.749, "b": 7.049, "c": 10.761, "alpha": 90.12, "beta": 74.51, "gamma": 65.94}, "sites": [["Cu", "1a", 0, 0, 0], ["Cu", "1a", 0.1216, 0.1317, 0.6359], ["Cu", "1a", 0.4911, 0.5154, 0.5113], ["Cu", "1a", 0.6203, 0.6337, 0.1257], ["In", "1a", 0.2436, 0.2579, 0.2559], ["In", "1a", 0.3764, 0.3822, 0.8757], ["In", "1a", 0.8658, 0.8826, 0.3855], ["Al", "1a", 0.7485, 0.7571, 0.7556], ["Se", "1a", 0.0646, 0.8212, 0.5824], ["Se", "1a", 0.192, 0.929, 0.1792], ["Se", "1a", 0.3131, 0.0494, 0.815], ["Se", "1a", 0.4141, 0.2142, 0.461], ["Se", "1a", 0.5906, 0.3169, 0.0656], ["Se", "1a", 0.7085, 0.4501, 0.6821], ["Se", "1a", 0.7719, 0.5723, 0.317], ["Se", "1a", 0.912, 0.7076, 0.9435]], "relaxed_in": "r²SCAN", "starting_structure": "a calculated one from the Materials Project", "slab": {"atoms": 144, "thickness_A": 18.3, "surface_cell": {"a": 5.75, "b": 32.54, "gamma": 90.0}}}, "values": {"mean_surface_energy_J_per_m2": null, "ionisation_energy_eV": null, "electron_affinity_eV": null}, "ground_state": {"method": "r²SCAN", "program": "dft", "energy_above_hull_meV_per_atom": 3, "magnetic_order": "none"}, "notes_on_the_results": {"notes": ["As cut, the slab seems to have an electric field inside, from a polar cut or from charge that passes between its sides, and it wasn't relaxed. Another termination of this face needn't have one. Such a field tilts a slab's levels, and makes its energy depend on its thickness. So its figures are unreliable, and none is given as a value."], "on_the_method": {"known_error": "None applies, since it gives no value."}}, "run_times": {"this_property": ["The learned potential PET-OMat, first guess at the structure, which DFT may not use (16 atoms): 7 s on 4 vCPUs (AMD EPYC).", "The learned potential PET-OMat, screening and relaxations of candidate slabs, 5 runs (at most 128 atoms): from 89 s (1 face) to 7.9 min (20 faces) on 16 vCPUs (AMD EPYC), summing to 14 min.", "r²SCAN single point, 27 runs: from 21 s (16 atoms, 80 k-points) to 15 min (144 atoms, 20 k-points, cell with vacuum) on 16 vCPUs (AMD EPYC), summing to 98 min.", "r²SCAN single point, 4 runs (16 atoms, cell with vacuum): from 28 s (9 k-points) to 49 s (20 k-points) on 4 vCPUs (AMD EPYC), summing to 2.6 min.", "r²SCAN relaxation in a fixed cell, 6 runs (cell with vacuum): from 17 s (16 atoms, 16 k-points, 5 steps) to 5.5 min (144 atoms, 4 k-points, 7 steps) on 16 vCPUs (AMD EPYC), summing to 11 min.", "r²SCAN single point with band energies, 4 runs: from 16 s (16 atoms, 60 k-points, bands at 1 k-point) to 11 min (144 atoms, 5 k-points, bands at 14 k-points, cell with vacuum) on 16 vCPUs (AMD EPYC), summing to 14 min.", "r²SCAN single point with band energies (16 atoms, 48 k-points, bands at 1 k-point): 43 s on 4 vCPUs (AMD EPYC).", "HSE06 single point (16 atoms, 48 k-points): 54 s on 32 vCPUs (AMD EPYC).", "HSE06 single point, 2 runs (16 atoms, 9 k-points, cell with vacuum): 35 to 38 s each on 16 vCPUs (AMD EPYC).", "Together these used 37 vCPU-hours.", "These runs were for 8 cuts of its faces together."]}}